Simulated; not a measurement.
{"formula": "CdSn0.75Si0.25As2", "space_group": "I-42d", "property": "random alloy", "of": {"alloy": "CdSn1-xSixAs2", "x": 0.25}, "method": {"name": "r²SCAN+rVV10 on a special quasirandom cell of 80 atoms, at 0 K and without the entropy of mixing; the gap is HSE06's without spin–orbit coupling, self-consistent on one k-point, plus what a dense mesh adds in the end members, and with degenerate band edges averaged", "program": "The DFT code, and icet 4.0 for the arrangement", "known_error": "In our tests on 14 alloys of tetrahedral semiconductors, the gap (with spin–orbit coupling, where that was calculated) was on average 0.2 eV narrower than the measured one (mostly at low temperature); and six alloys' interaction parameters lay on average 0.03 eV from those fitted to phase diagrams, usually above."}, "notes": ["The distances are means over each shared site's 4 nearest atoms."], "values": {"band_gap_eV": 0.5, "band_gap_with_spin_orbit_eV": null, "gap_type": "direct", "valence_top_at": "Γ", "conduction_bottom_at": "Γ", "bowing_at_this_x_eV": null, "end_members_gaps_in_this_structure_eV": {"CdSnAs2": 0.27, "CdSiAs2": 1.51}, "mixing_energy_meV_per_atom": 7.5, "interaction_parameter_eV_per_shared_site": 0.161, "formation_energy_eV_per_atom": -0.175, "density_g_per_cm3": 5.54, "volume_Å3_per_atom": 26.84, "volume_above_vegards_law_percent": -0.1, "mean_nearest_neighbour_distances_Å": {"Sn–As": 2.61, "Si–As": 2.38}}, "structure": {"cell": {"a": 6.056, "c": 11.706}, "sites": [["Cd", "4a", 0, 0, 0], [{"Sn": 0.75, "Si": 0.25}, "4b", 0, 0, 0.5], ["As", "8d", 0.2626, 0.25, 0.125]], "relaxed_in": "r²SCAN+rVV10", "starting_structure": "one between the relaxed CdSnAs2 and CdSiAs2, both begun in the structure of CdSnAs2, which is a calculated one from the Materials Project"}, "ground_state": {"method": "r²SCAN+rVV10", "program": "dft", "energy_above_hull_meV_per_atom": 8}, "notes_on_the_results": {"notes": ["The gap with spin–orbit coupling has no value, since the coupling was calculated in r²SCAN+rVV10, whose gap is too small here, beside the coupling's strength in these elements, for its change to be carried over safely to HSE06.", "The bowing has no value, since CdSnAs2's gap is so narrow that its bands may be inverted. Taken as they stand, the gaps would give 0.44 eV.", "The structure is the supercell's average, in CdSnAs2's symmetry, and the atoms lie up to 0.31 Å from its sites. A learned potential took the relaxation's first steps, and DFT finished it.", "The formation energy is relative to hcp Cd, grey Sn, diamond Si and grey As."]}, "run_times": {"this_property": ["r²SCAN+rVV10 single point, 4 runs (8 atoms): from 13 s (36 k-points, spin-polarised) to 29 s (432 k-points) on 4 vCPUs (Intel Xeon), summing to 80 s.", "r²SCAN+rVV10 relaxation (8 atoms, 75 k-points, 5 steps): 15 s on 4 vCPUs (Intel Xeon).", "r²SCAN+rVV10 relaxation (8 atoms, 200 k-points, 3 steps): 16 s on 16 vCPUs (Intel Xeon).", "r²SCAN+rVV10 single point with band energies, 2 runs (8 atoms, 200 k-points): 14 s (bands at 112 k-points) and 22 s (bands at 301 k-points) on 16 vCPUs (Intel Xeon).", "r²SCAN+rVV10 single point with band energies, 5 runs: from 10 s (8 atoms, 200 k-points, bands at 3 k-points) to 13 min (80 atoms, 1 k-point, bands at 5 k-points) on 4 vCPUs (Intel Xeon), summing to 14 min.", "r²SCAN+rVV10 single point with density of states (8 atoms, 75 k-points, 600-point k-mesh for the density of states): 29 s on 4 vCPUs (Intel Xeon).", "r²SCAN+rVV10+SOC single point with density of states (8 atoms, 75 k-points, 600-point k-mesh for the density of states): 40 s on 16 vCPUs (AMD EPYC).", "r²SCAN+rVV10+SOC single point with band energies, 2 runs: 23 s (8 atoms, 75 k-points, bands at 9 k-points) and 86 s (80 atoms, 1 k-point, bands at 1 k-point) on 16 vCPUs (Intel Xeon).", "r²SCAN+rVV10+SOC single point with band energies, 2 runs (8 atoms, 10 k-points, bands at 5 k-points): 39 to 48 s each on 4 vCPUs (Intel Xeon).", "The learned potential PET-MAD, first guess at the structure, which DFT may not use (8 atoms): 15 s on 4 vCPUs (AMD EPYC).", "r²SCAN+rVV10 single point, 5 runs (8 atoms): from 10 s (200 k-points) to 16 s (80 k-points) on 4 vCPUs (AMD EPYC), summing to 63 s.", "r²SCAN+rVV10 relaxation, 2 runs (8 atoms, 75 k-points): 11 s (5 steps) and 11 s (4 steps) on 4 vCPUs (AMD EPYC).", "r²SCAN+rVV10 relaxation (80 atoms, 2×2×2 k-mesh, 4 steps): 2.2 min on 16 vCPUs (AMD EPYC).", "r²SCAN+rVV10 single point with band energies, 2 runs (8 atoms, 75 k-points): 9 s (bands at 11 k-points) and 13 s (bands at 38 k-points) on 4 vCPUs (AMD EPYC).", "The learned potential PET-MAD, relaxations of the shaken end members, with the choice of their supercell (80 atoms): 70 s on 4 vCPUs (AMD EPYC).", "HSE06 single point with band energies, 2 runs (8 atoms, 75 k-points, bands at 5 k-points): 7.5 to 10 min each on 4 vCPUs (Intel Xeon).", "HSE06 single point with band energies, 2 runs (8 atoms, 10 k-points, bands at 5 k-points): 38 to 52 s each on 16 vCPUs (Intel Xeon).", "icet and the learned potential PET-MAD, search for a special quasirandom structure, and its relaxation to start DFT from (80 atoms): 1.8 min on 4 vCPUs (AMD EPYC).", "HSE06 single point with unfolded bands (80 atoms, 1 k-point, bands at 1 k-point): 18 min on 32 vCPUs (AMD EPYC).", "HSE06 single point with unfolded bands (80 atoms, 1 k-point, bands at 1 k-point): 17 min on 60 vCPUs (Intel Xeon).", "Together these used 31 vCPU-hours.", "Of these, the runs added for a random alloy's supercell (methods run: r²SCAN+rVV10, a learned potential, HSE06, r²SCAN+rVV10+SOC) used 30 vCPU-hours.", "A calculation may also rest on runs that weren't added for it.", "Its runs, timed or not, include those on its pure end members."]}}